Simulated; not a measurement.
{"formula": "La4FeGa3O12", "space_group": "P-1", "property": "orbital make-up of the electronic states", "method": {"name": "r²SCAN+U (U = 2.5 eV on Fe), with Löwdin's projections of the states", "program": "our DFT code", "known_error": "In our tests on eleven compounds of Cr to Ni, VASP's U, which acts on other orbitals than our DFT code's, gave the d states 1 to 9 points more of the valence edge, in one made the lowest empty state another band's, and moved the d states' centre up by up to 0.4 eV and the anion's p down by up to 0.6 in the five where those were compared, while another choice of orbitals often changes a share by 10 to 60% of itself."}, "notes": ["Our DFT code projects the states on free atoms' orbitals, made orthogonal by Löwdin's method, and our own script averages over energy, so counts and shares are approximate.", "A shell's centre is the mean energy of the middle 80% of its filled states, over all its element's atoms, and its marks are the means around their 10% and 90% points. Its count includes its share of the bonds, so a formally empty shell has one too.", "What a shell has below the lowest energy that is counted, as in the 2s bands of N, O and F, is left out, so its count can be short.", "Energies are from the valence-band top, and states are counted down to −12 eV, or −17 for Ga 4s. A shell may have gaps between its marks, so its centre is a mean and needn't be a level. Weight in a distant band can pull a mark far out, and the centre too.", "The U lowers the filled states of the shell that it acts on and raises the empty ones, so these figures depend on its size.", "The shares of the highest filled and the lowest empty state are means over any states that are degenerate with them. Those within 0.3 eV can differ, since a flatter band nearby can outweigh that state.", "The rest of the states lies in shells that aren't named, such as most elements' outer s, or in no orbital, as between the atoms. Most metals' empty p shells aren't projected on, so their neighbours' counts and shares take in part of that weight.", "The d shell of La is wide enough to take in part of the neighbours' states, so its weight in the filled states can be too high.", "The f shell of La is empty in the free atom, so its count is mixed in from other states, and its weight in the filled states depends much on the projection.", "The remaining notes are on the crystal's structure and ground state.", "In our tests on oxides, the gap in r²SCAN with a U missed measured ones by 0.5 eV on average, and was about as often too wide as too narrow.", "r²SCAN+U can choose the wrong magnetic order, or give one to a crystal that really has none."], "structure": {"cell": {"a": 5.519, "b": 5.515, "c": 9.541, "alpha": 106.86, "beta": 90.21, "gamma": 119.52}, "sites": [["La", "2i", 0.1193, 0.2448, 0.3759], ["La", "2i", 0.3825, 0.7573, 0.1259], ["Fe", "1a", 0, 0, 0], ["Ga", "1f", 0.5, 0, 0.5], ["Ga", "2i", 0.2488, 0.4986, 0.7489], ["O", "2i", 0.0483, 0.6701, 0.8729], ["O", "2i", 0.1469, 0.2095, 0.8524], ["O", "2i", 0.1056, 0.7917, 0.396], ["O", "2i", 0.3544, 0.7899, 0.6447], ["O", "2i", 0.4005, 0.2115, 0.1054], ["O", "2i", 0.4497, 0.3245, 0.6243]], "relaxed_in": "r²SCAN+U (U = 2.5 eV on Fe)", "starting_structure": "a calculated one from the Materials Project"}, "values": {"filled_shells": {"La 5d": {"electrons_per_atom": 1.1, "centre_eV": -2.81, "lower_mark_eV": -5.0, "upper_mark_eV": -1.3}, "La 4f": {"electrons_per_atom": 0.2, "centre_eV": -2.01, "lower_mark_eV": -4.3, "upper_mark_eV": -1.0}, "Fe 3d": {"electrons_per_atom": 5.6, "centre_eV": -5.58, "lower_mark_eV": -6.9, "upper_mark_eV": -1.7}, "Ga 4s": {"electrons_per_atom": 0.5, "centre_eV": -6.3, "lower_mark_eV": -8.2, "upper_mark_eV": -3.2}, "Ga 4p": {"electrons_per_atom": 0.7, "centre_eV": -4.02, "lower_mark_eV": -5.8, "upper_mark_eV": -2.0}, "O 2p": {"electrons_per_atom": 4.9, "centre_eV": -2.36, "lower_mark_eV": -5.1, "upper_mark_eV": -0.9}}, "shares_within_0.3_eV_of_the_valence_band_top_percent": {"O 2p": 78, "Fe 3d": 15, "La 5d": 1, "Ga 4p": 1, "La 4f": 1, "the rest": 4}, "shares_within_0.3_eV_of_the_conduction_band_bottom_percent": {"Fe 3d": 86, "O 2p": 8, "La 5d": 2, "La 4f": 2, "the rest": 1}, "shares_of_the_highest_filled_state_percent": {"O 2p": 78, "Fe 3d": 16, "La 5d": 1, "Ga 4p": 1, "the rest": 4}, "shares_of_the_lowest_empty_state_percent": {"Fe 3d": 86, "O 2p": 7, "La 5d": 3, "La 4f": 2, "the rest": 1}}, "ground_state": {"method": "r²SCAN+U", "program": "our DFT code", "energy_above_hull_meV_per_atom": 8, "magnetic_order": "antiferromagnetic"}, "run_times": {"this_property": ["Our DFT code, r²SCAN+U single point with density of states (40 atoms, 45 k-points, 462-point k-mesh for the density of states, spin-polarised): 8.1 min on 16 vCPUs (AMD EPYC)."]}}